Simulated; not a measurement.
{"capacitor": "A film of tetragonal (P4₂/nmc) Hf₀.₅Zr₀.₅O₂ (100), 8 cation planes thick, at the polar bulk's lattice, between O-ended RuO₂(100) electrodes", "model": "It's a periodic stack at 0 K, which starts as one domain with abrupt, coherent interfaces, though the search may move their outermost anions. One slab of the electrode joins the film's top to the next image's bottom, which shorts the capacitor. The cell's area is 79.2 Å², each plane has 6 of the film's cations, and the electrodes are strained onto it. The alloy is one ordered arrangement, with the same composition in every layer, so its gap can differ from a random alloy's. Below, the bulk is a crystal that is held at the film's lattice in the plane, and relaxed across it. Unless a change is named, the film starts stoichiometric, with each face ending in half of a plane of O, one for each outermost cation. The face's indices are those of the fluorite's cube, and the fourfold axis lies in the plane, along the polar bulk's long axis. Polarisation is counted from the cubic fluorite's, with every O kept between its two planes of cations.", "method": "Plane-wave PAW DFT in VASP 6.6.1 at 520 eV, with 2 irreducible k-points, Gaussian smearing of 0.15 eV and no spin. For each face the learned potential PET-MAD proposed structures, from a basin-hopping search of the registry and the outermost atoms' places, at one orientation of the electrode. Where it found several low ones, they were ranked by three DFT steps each, in a film of 6 cation planes whose middle was held as in the bulk. The whole stack's atoms and its third cell vector were then relaxed in r²SCAN+rVV10, with PET-MAD proposing the steps. Every other method is a single point on that structure. A barrier is the distance from the Fermi level to the film's band edge, extrapolated to its outermost cations along the straight line of the electrostatic potential at its middle's atoms, whose slope is the field. In a polar (001) fluorite that line is fitted with a tail from each face, which falls to 31% a plane, so its field is the one that the middle would have without the faces' distortions. r²SCAN+rVV10's edges are those of a crystal that repeats the film's middle, on a Γ-centred mesh and without spin–orbit coupling. Each other method's edges are those, moved by its difference from r²SCAN+rVV10 in the bulk. r²SCAN+rVV10, PBEsol, LDA and RPBE, whose gaps are too small, are each self-consistent in the whole stack, as is TASK, whose gap is wider. The values with HSE06's edges keep r²SCAN+rVV10's potential and Fermi level in the stack. The polarisation is the Berry phase of the crystal that repeats the middle, and the displacement field adds the electrons' response to the film's field, by PBEsol's optical permittivity. A layer's offset is null where it lacks a fifth or more of the bulk's anions. A contact is a pair within 1.2 times the sum of its covalent radii, and isn't a bond where anions lie between two metals.", "known_errors": "These ideal interfaces miss our marks against measured ones, which are rough, oxidised and full of defects. Our 52 barriers with HSE06's edges are a mean of 0.6 eV (28%) off, counting three that we couldn't calculate as wholly wrong, and their changes between electrodes 0.47 eV (94%), with 71% of signs right. In GaN the Fermi level always came out too near the valence band, by up to 1.2 eV. In our own tests, HSE06 in the whole stack differed from its edges alone by a mean of 0.15 eV, and by up to 0.7 (25%). An electrode twice as thick moved two stacks' barriers by up to 0.07 eV (3%), and Quantum ESPRESSO matched VASP's PBEsol barriers to a mean of 0.01 eV (under 1%). These energies have no measured values to be checked against. Faces of nearly the same energy can have very different barriers, and the search can miss a lower one. Between HfO₂, Hf₀.₅Zr₀.₅O₂ and ZrO₂ on one electrode, beyond the usual shift between those films, 30% of the barriers differed by over 0.25 eV (14% of their mean), and the worst by 2.5 eV, which can reverse the change on switching. So such a difference may come from the face that was found, and not from the film or electrode.", "numerical_checks": "The relaxation took 11 DFT points, and left a largest force of 0.036 eV/Å. A single point with spin ended with moments of up to 1.25 µB, on Ru, and an energy 1.108 eV a cell lower. A finer k-mesh moves PBEsol's barriers by up to 0.012 eV (0.3% of its gap), and the voltage across the film from -0.045 to -0.044 V (by 3%). Spin moves r²SCAN+rVV10's barriers by up to 0.099 eV (2.0% of its gap), and the voltage across the film from -0.038 to -0.051 V (by 34%).", "doubts": ["In the capacitor that it's compared with, spin moves r²SCAN+rVV10's barriers by up to 0.140 eV (3.0% of its gap), and the voltage across the film from -1.591 to -1.704 V (by 7%)."], "the_film's_bulk": {"lattice": "held at the film's in the plane", "atoms_in_its_cell": 12, "that_cell's_r²SCAN+rVV10_edges_A": [5.245, 5.035, 5.057], "angles_deg": [90.0, 90.0, 90.0], "gaps_eV": {"r²SCAN+rVV10": 4.86, "PBEsol": 4.27, "LDA": 4.22, "RPBE": 4.38, "TASK": 5.58, "HSE06": 6.0}, "the_polar_phase's_r²SCAN+rVV10_polarisation_across_the_film_uC_per_cm2": 54.7, "its_PBEsol_optical_permittivity": 5.22}, "the_electrodes": {"crystal": "rutile RuO₂", "face": "O-ended RuO₂(100)", "r²SCAN+rVV10_bulk_a_b_c_A": [4.474, 4.474, 3.113], "principal_strains_to_fit_the_film_percent": [-1.3, -4.0], "atomic_planes": 15, "atoms_in_its_first_plane": {"O": 6}}, "against_the_polar_film": {"about": "Both capacitors have the same atoms and the polar bulk's lattice in the plane, and each has its own lowest interfaces.", "this_film": "It stays tetragonal.", "the_polar_film": "It stays polar, with 64% of the bulk's polarisation across its middle, though at a face it became distorted.", "energy_over_the_polar_capacitor_meV_per_formula_unit": {"r²SCAN+rVV10": -9.0, "PBEsol": -8.0, "LDA": -9.0, "RPBE": -5.0, "the_methods_agree_in_sign": "yes", "PBEsol_on_a_finer_k-mesh": -8.0, "r²SCAN+rVV10_with_spin": 0.0}, "the_same_for_the_bulk_crystals_in_that_plane_meV_per_formula_unit": {"r²SCAN+rVV10": 63.0, "PBEsol": 60.0, "LDA": 57.0, "RPBE": 64.0}, "what_the_two_interfaces_and_the_field_add_to_that_difference_J_per_m2": {"r²SCAN+rVV10": -0.7, "PBEsol": -0.66, "LDA": -0.64, "RPBE": -0.67}}, "the_film": {"outcome": "It stays tetragonal.", "between_the_outermost_cation_planes_A": 17.64, "barriers_at_the_bottom_and_top_eV": {"HSE06's edges on r²SCAN+rVV10's line-up": {"for_electrons": [3.39, 3.35], "for_holes": [2.55, 2.58]}, "r²SCAN+rVV10": {"for_electrons": [2.95, 2.91], "for_holes": [1.85, 1.89]}, "PBEsol": {"for_electrons": [2.49, 2.44], "for_holes": [1.72, 1.76]}, "LDA": {"for_electrons": [2.44, 2.39], "for_holes": [1.71, 1.76]}, "RPBE": {"for_electrons": [2.61, 2.56], "for_holes": [1.7, 1.75]}, "TASK": {"for_electrons": [3.43, 3.4], "for_holes": [2.08, 2.12]}, "PBEsol_on_a_finer_k-mesh": {"for_electrons": [2.48, 2.43], "for_holes": [1.73, 1.77]}, "r²SCAN+rVV10_with_spin": {"for_electrons": [2.86, 2.81], "for_holes": [1.93, 1.99]}}, "upward_field_in_the_film_MV_per_cm": {"r²SCAN+rVV10": -0.2, "PBEsol": -0.3, "LDA": -0.3, "RPBE": -0.2, "TASK": -0.2}, "r²SCAN+rVV10_in_the_middle": {"upward_polarisation_of_its_structure_at_no_field_uC_per_cm2": 1.2, "upward_displacement_field_uC_per_cm2": 1.1, "strain_across_the_film_percent": 0.1}, "r²SCAN+rVV10_cation_planes_from_the_bottom": {"height_A": [0.0, 2.46, 5.04, 7.56, 10.1, 12.62, 15.18, 17.64], "cations'_offset_above_their_layer's_anions_A": [null, -0.03, 0.02, 0.0, 0.01, 0.0, 0.03, null], "that_offset_in_the_bulk_A": [0.0, 0.0, 0.0, 0.0, 0.0, 0.0, 0.0, 0.0], "states_at_the_Fermi_level_per_eV_and_cation": [0.043, 0.0025, 0.00024, 2.7e-05, 2.4e-05, 0.00019, 0.0021, 0.047], "cations'_mean_Bader_charge_e": [2.64, 2.67, 2.67, 2.67, 2.67, 2.67, 2.67, 2.65]}, "r²SCAN+rVV10_interfaces": {"bottom": {"outermost_cations_to_the_electrode's_first_plane_A": 1.66, "that_plane's_buckling_A": 0.45, "outermost_non-metals'_heights_beyond_those_cations_A": {"O": [0.97, 0.98, 1.05, 1.06, 1.11, 1.12]}, "contacts_from_the_film_to_the_electrode": [{"pair": "O–Ru", "per_nm2": 7.6, "shortest_and_mean_A": [1.94, 1.98]}, {"pair": "Zr–O", "per_nm2": 3.8, "shortest_and_mean_A": [2.04, 2.13]}, {"pair": "Hf–O", "per_nm2": 5.0, "shortest_and_mean_A": [2.09, 2.18]}, {"pair": "Hf–Ru", "per_nm2": 8.8, "shortest_and_mean_A": [2.87, 3.42]}, {"pair": "Zr–Ru", "per_nm2": 10.1, "shortest_and_mean_A": [2.94, 3.53]}], "the_film_is_reconstructed_here": "Its atoms under the outermost cations lie up to 0.5 Å from the bulk's sites.", "Bader_charge_of_the_electrode's_nearer_half_e_per_nm2": -1.32, "outermost_non-metals'_mean_Bader_charges_e": {"O": -1.13}, "search": "PET-MAD relaxed 192 structures, and DFT tried 4. In J/m² over the chosen one they had 0.00, 0.01, 0.01, 0.06 in r²SCAN+rVV10, roughly, and 0.00, 0.01, 0.08, 0.08 on PET-MAD."}, "top": {"outermost_cations_to_the_electrode's_first_plane_A": 1.67, "that_plane's_buckling_A": 0.45, "outermost_non-metals'_heights_beyond_those_cations_A": {"O": [0.96, 0.98, 1.06, 1.06, 1.08, 1.12]}, "contacts_from_the_film_to_the_electrode": [{"pair": "O–Ru", "per_nm2": 7.6, "shortest_and_mean_A": [1.94, 1.98]}, {"pair": "Hf–O", "per_nm2": 3.8, "shortest_and_mean_A": [2.08, 2.14]}, {"pair": "Zr–O", "per_nm2": 6.3, "shortest_and_mean_A": [2.11, 2.32]}, {"pair": "Zr–Ru", "per_nm2": 6.3, "shortest_and_mean_A": [2.87, 3.18]}, {"pair": "Hf–Ru", "per_nm2": 7.6, "shortest_and_mean_A": [2.94, 3.34]}], "the_film_is_reconstructed_here": "Its atoms under the outermost cations lie up to 0.5 Å from the bulk's sites.", "Bader_charge_of_the_electrode's_nearer_half_e_per_nm2": -1.38, "outermost_non-metals'_mean_Bader_charges_e": {"O": -1.13}, "search": "PET-MAD relaxed 192 structures, and DFT tried 4. In J/m² over the chosen one they had 0.02, 0.00, 0.02, 0.05 in r²SCAN+rVV10, roughly, and -0.00, 0.00, 0.00, 0.00 on PET-MAD."}}, "r²SCAN+rVV10_structure": {"formula": "O156Hf24Zr24Ru30", "cell_A": [[5.245, 0.0, 0.0], [0.005, 15.105, 0.0], [-0.654, -3.564, 32.149]], "only_these_atoms_are_printed": "those from 0.7 Å inside the outermost cations' planes to 3.7 Å outside", "atoms_x_y_z_A": "O 2.50 4.91 -3.62; O 0.75 7.26 -3.50; O 3.89 2.35 -3.44; O 4.20 9.83 -3.39; O 2.29 12.34 -3.37; O 0.42 14.90 -3.33; Ru 0.87 5.41 -2.75; Ru 4.44 8.03 -2.61; Ru 2.29 3.25 -2.61; Ru 2.55 10.54 -2.57; Ru 0.65 13.08 -2.55; Ru 4.04 0.62 -2.54; O 4.54 6.19 -1.84; O 2.82 8.73 -1.72; O 0.65 3.77 -1.67; O 0.92 11.27 -1.67; O 2.39 1.51 -1.63; O 4.35 13.96 -1.39; O 0.29 8.60 -1.12; O 3.43 4.01 -1.11; O 1.65 5.99 -1.06; O 1.68 13.87 -1.05; O 3.61 11.18 -0.98; O 4.83 1.46 -0.97; Zr 2.27 7.60 -0.11; Hf 5.13 5.15 -0.07; Hf 0.03 10.31 -0.04; Hf 0.46 15.07 0.04; Zr 3.11 12.86 0.06; Zr 3.05 2.52 0.13; Hf 0.27 7.79 17.49; Hf 4.96 2.70 17.58; Zr 2.56 5.33 17.58; Hf 0.42 12.62 17.69; Zr 2.93 10.07 17.72; Zr 2.73 0.13 17.78; O 0.98 6.23 18.60; O 3.05 3.65 18.62; O 4.21 8.84 18.70; O 0.93 14.25 18.70; O 2.23 11.67 18.72; O 4.46 1.15 18.76; O 1.53 8.80 19.06; O 4.91 11.41 19.20; O 3.49 6.17 19.28; O 1.94 1.35 19.40; O 0.19 3.57 19.41; O 3.29 14.03 19.50; Ru 1.90 7.02 20.20; Ru 0.02 9.62 20.21; Ru 3.74 4.42 20.26; Ru 3.39 12.18 20.26; Ru 0.27 1.82 20.33; Ru 1.70 14.77 20.42; O 0.28 7.83 21.01; O 3.63 10.35 21.02; O 2.11 5.25 21.04; O 3.89 2.67 21.14; O 1.83 12.92 21.15; O 0.05 0.13 21.28"}}, "notes_on_the_results": {"doubts": ["Spin moves one of its differences of energy by 0.45 eV a cell (by 101%), as is shown beside it."]}, "run_times": ["r²SCAN+rVV10 relaxation of the film's bulk crystal in VASP, 2 runs (12 atoms): 623 to 974 s each on 32 vCPUs (AMD EPYC).", "r²SCAN+rVV10, PBEsol, LDA, RPBE, TASK band edges of the film's bulk crystal in VASP, 2 runs (12 atoms): 110 to 172 s each on 32 vCPUs (AMD EPYC).", "HSE06 band edges of the film's bulk crystal in VASP, 2 runs (12 atoms): 2,856 to 3,103 s each on 32 vCPUs (AMD EPYC).", "r²SCAN+rVV10 Berry phases and PBEsol optical permittivity of the film's bulk crystal in VASP (12 atoms): 1,084 s on 32 vCPUs (AMD EPYC).", "r²SCAN+rVV10 relaxation of an electrode's bulk crystal in VASP (6 atoms): 665 s on 16 vCPUs (AMD EPYC).", "search for an interface's structure with the learned potential PET-MAD, 4 runs (162 atoms): 1,015 to 1,332 s each on 32 vCPUs (AMD EPYC).", "first relaxation of a capacitor with the learned potential PET-MAD, 16 runs (198 to 234 atoms): 19 to 51 s each on 8 vCPUs (AMD EPYC, Intel Xeon).", "r²SCAN+rVV10 relaxation of a capacitor in VASP, with steps from PET-MAD, 18 runs (198 to 234 atoms): 1,944 to 11,093 s each on 32 vCPUs (AMD EPYC, Intel Xeon).", "r²SCAN+rVV10 single point of a capacitor in VASP, with Bader charges by critic2, 2 runs (234 atoms): 2,203 to 2,506 s each on 32 vCPUs (AMD EPYC, Intel Xeon).", "PBEsol, LDA, RPBE single points of a capacitor in VASP, 2 runs (234 atoms): 1,437 to 1,824 s each on 32 vCPUs (Intel Xeon).", "PBEsol single point of a capacitor in VASP, 2 runs (234 atoms): 1,447 to 3,593 s each on 32 vCPUs (AMD EPYC).", "r²SCAN+rVV10 single point of a capacitor with spin in VASP, 2 runs (234 atoms): 4,229 to 4,311 s each on 32 vCPUs (AMD EPYC, Intel Xeon).", "TASK single point of a capacitor in VASP, 2 runs (234 atoms): 2,664 to 2,730 s each on 32 vCPUs (AMD EPYC).", "r²SCAN+rVV10 band edges and Berry phase of a crystal that repeats the film's middle in VASP, 2 runs (12 atoms): 71 to 130 s each on 32 vCPUs (Intel Xeon)."]}